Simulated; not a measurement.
{"formula": "BaGa2Si2O8", "space_group": "C2/c", "property": "relaxed structure and ground state", "method": {"name": "LDA", "program": "dft", "in_general": "The crystal is relaxed with density functional theory in a plane-wave PAW code, using LDA, the local density approximation, with spin. DFT starts from a learned potential's guess (PET-MAD or PET-OMat) where that lies near the starting structure, and from the starting structure too where the guess goes far. A few collinear magnetic orders are tried wherever a moment survives, and the relaxation keeps the starting symmetry unless such an order lowers it. All this is at 0 K, for perfectly ordered crystals, without zero-point energy, spin–orbit coupling, a Hubbard U or long-range dispersion forces.", "caveats": ["Its PAW files were made for PBE, and in tests two programs' LDA formation energies typically differed by 0.01 eV per atom, and by 0.02 in oxides."]}, "structure": {"cell": {"a": 13.333, "b": 13.101, "c": 8.628, "beta": 100.85}, "sites": [["Ba", "8f", 0.1854, 0.2502, 0.2116], ["Ga", "8f", 0.0767, 0.1239, 0.5303], ["Ga", "8f", 0.1303, 0.433, 0.8837], ["Si", "8f", 0.0773, 0.3619, 0.5169], ["Si", "8f", 0.1447, 0.0719, 0.9026], ["O", "8f", 0.0449, 0.368, 0.9928], ["O", "8f", 0.0605, 0.1179, 0.9978], ["O", "8f", 0.1062, 0.2491, 0.4603], ["O", "8f", 0.1171, 0.4312, 0.3846], ["O", "8f", 0.1358, 0.0506, 0.3938], ["O", "8f", 0.1403, 0.3807, 0.6937], ["O", "8f", 0.144, 0.122, 0.7315], ["O", "8f", 0.2505, 0.1184, 0.0039]], "relaxed_in": "LDA", "starting_structure": "a measured one from the Crystallography Open Database", "before_relaxation": {"space_group": "C2/c", "cell": {"a": 13.468, "b": 13.212, "c": 8.726, "beta": 100.88}, "sites": [["Ba", "8f", 0.1848, 0.2497, 0.2153], ["Ga", "8f", 0.0763, 0.1245, 0.5335], ["Ga", "8f", 0.1311, 0.4343, 0.8858], ["Si", "8f", 0.0763, 0.3628, 0.5206], ["Si", "8f", 0.144, 0.0694, 0.9024], ["O", "8f", 0.0448, 0.3687, 0.9911], ["O", "8f", 0.0597, 0.1175, 0.9943], ["O", "8f", 0.1061, 0.2502, 0.4688], ["O", "8f", 0.1159, 0.4308, 0.3897], ["O", "8f", 0.1349, 0.0521, 0.398], ["O", "8f", 0.1383, 0.3838, 0.6954], ["O", "8f", 0.1434, 0.1179, 0.7317], ["O", "8f", 0.2499, 0.1159, 0.0041]]}}, "values": {"volume_Å3_per_atom": 14.23, "density_g_per_cm3": 4.14, "formation_energy_eV_per_atom": -2.849, "band_gap_eV": 4.18, "least_direct_gap_eV": 4.2, "magnetic_order": "none"}, "measured": ["Measured at an unlisted temperature: a = 13.468 Å, b = 13.212 Å, c = 8.726 Å and β = 100.88° (Kroll et al., Acta Crystallographica B 34, 359, 1978; COD 2106371). The relaxed volume is 2.9% smaller. In the measured cell, the relaxed fractional coordinates put every atom within 0.08 Å of its measured place."], "notes_on_the_results": {"notes": ["Relaxed BaGa₂Si₂O₈: space group C2/c, 52 atoms in the primitive cell, 14.23 Å³ per atom, 4.14 g/cm³", "Neighbours: Ba has 9 O at 2.56 to 3.18 Å [1 more O at 3.57 Å]. Ga1 and Ga2 have 4 O at 1.79 to 1.83 Å [GaO₄, with angles of 97 to 117°]. Si1 and Si2 have 4 O at 1.61 to 1.63 Å [SiO₄ tetrahedron, angles 100 to 116°]. O1, O2, O3 and O7 have 1 Si at 1.61 to 1.63 Å, 1 Ga at 1.80 to 1.82 Å (Si–O–Ga 130 to 144°) and 1 Ba at 2.56 to 2.85 Å. O4, O5 and O6 have 1 Si at 1.61 to 1.62 Å, 1 Ga at 1.79 to 1.81 Å (Si–O–Ga 122 to 143°) and 1 Ba at 2.88 to 3.18 Å. O8 has 1 Si at 1.63 Å, 1 Ga at 1.83 Å (Si–O–Ga 136°) and 2 Ba at 2.74 and 2.78 Å. The shortest Ga–Si distance is 3.00 Å, Ba–Si 3.51 Å, Ba–Ga 3.64 Å and Ga–Ga 3.79 Å.", "Formation energy: −2.849 eV per atom, from bcc Ba (space group Im-3m), α-Ga (space group Cmce), Si (space group Fd-3m) and O₂ molecules.", "Magnetism: no moments survive from a start with parallel spins.", "Band gap (LDA): 4.18 eV, indirect, from the zone-boundary point k = (0, 1, 0) to Γ. The least direct gap is 4.20 eV, at Γ. Here k is in the reciprocal axes of the conventional cell."]}, "run_times": {"this_calculation": ["The learned potential PET-MAD, first guess at the structure, which DFT may not use (52 atoms): 23 s on 4 vCPUs (AMD EPYC).", "LDA single point, 2 runs (52 atoms): 23 s (18 k-points, spin-polarised) and 48 s (60 k-points) on 16 vCPUs (Intel Xeon).", "LDA relaxation (52 atoms, 18 k-points, 6 steps): 19 s on 16 vCPUs (Intel Xeon).", "LDA single point with band energies, 2 runs (52 atoms, 18 k-points): 20 s (bands at 19 k-points) and 31 s (bands at 58 k-points) on 16 vCPUs (AMD EPYC).", "Together these used 39 vCPU-minutes."]}}